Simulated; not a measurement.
{"formula": "Sr4LaMn5O13", "space_group": "P2/m", "property": "magnetic ground state among collinear orders", "method": {"name": "r²SCAN+U (U = 1.7 eV on Mn)", "program": "dft", "known_error": "On oxides and halides with a U in our tests, it told rightly whether a magnet has a net moment or is an antiferromagnet in 158 of 184, missed measured ordered moments by 0.3 μB on average, and gave an order to 10 of 11 that really have none. Its competing phases and elements may have used any of our builds. Put on one zero, their energies agreed within 0.13 meV per atom in nine of ten, but about one magnetic run in fifty ended in another state."}, "notes": ["The moments are spins alone, and a site's is that within a sphere whose radius is about 0.4 of its atom's shortest bond.", "A label such as Mn1 counts that element's sites, in the structure's order.", "In our tests on oxides, the gap in r²SCAN with a U missed measured ones by 0.5 eV on average, and was about as often too wide as too narrow.", "With a U, an order of the d orbitals can distort a crystal far more than it really does."], "caution": "Some of these results are doubtful; see the notes after them.", "structure": {"cell": {"a": 8.631, "b": 3.81, "c": 8.735, "beta": 91.47}, "sites": [["Sr", "2m", 0.2242, 0, 0.6221], ["Sr", "2m", 0.381, 0, 0.2228], ["La", "1a", 0, 0, 0], ["Mn", "1h", 0.5, 0.5, 0.5], ["Mn", "2n", 0.0945, 0.5, 0.312], ["Mn", "2n", 0.3086, 0.5, 0.912], ["O", "1g", 0.5, 0, 0.5], ["O", "2m", 0.0811, 0, 0.3288], ["O", "2m", 0.3171, 0, 0.9279], ["O", "2n", 0.0982, 0.5, 0.7937], ["O", "2n", 0.1937, 0.5, 0.0991], ["O", "2n", 0.2842, 0.5, 0.4307], ["O", "2n", 0.4275, 0.5, 0.7362]], "relaxed_in": "r²SCAN+U (U = 1.7 eV on Mn)", "starting_structure": "a calculated one from the Materials Project"}, "values": {"magnetic_order": "antiferromagnetic", "kind_of_order_is_decided_in_this_method": false, "net_moment_μB_per_formula_unit": 0.0, "site_moments_μB": {"Mn1": [3.21, -3.21], "Mn2": [3.18, -3.18], "Mn3": [3.2, -3.2], "O4": [0.04, -0.04], "O5": [0.07, -0.07], "O7": [0.05, -0.05]}, "list_of_orders": [{"order": "spins opposed in none of the Mn–Mn pairs at 3.71 Å, all at 3.84 Å, none at 3.90 Å and none at 3.95 Å", "energy_meV_per_magnetic_atom": -21}, {"order": "the ground state's order (spins opposed in all of the Mn–Mn pairs at 3.71 Å, all at 3.84 Å, half at 3.90 Å and none at 3.95 Å)", "energy_meV_per_magnetic_atom": -17.6}, {"order": "spins opposed in all of the Mn–Mn pairs at 3.71 Å, 4/5 at 3.84 Å, half at 3.90 Å and none at 3.95 Å", "energy_meV_per_magnetic_atom": -16.0}, {"order": "spins opposed in none of the Mn–Mn pairs at 3.71 Å, half at 3.84 Å, none at 3.90 Å and none at 3.95 Å", "energy_meV_per_magnetic_atom": -4.0}, {"order": "parallel spins", "energy_meV_per_magnetic_atom": 0}, {"order": "spins opposed in all of the Mn–Mn pairs at 3.71 Å, all at 3.84 Å, all at 3.90 Å and all at 3.95 Å", "energy_meV_per_magnetic_atom": 57}]}, "ground_state": {"method": "r²SCAN+U", "program": "dft", "energy_above_hull_meV_per_atom": 14}, "notes_on_the_results": {"notes": ["By their coarse meshes of k-points, the list's energies can be several meV off.", "The crystal's relaxation began in space group P4_2/m with 46 atoms in the primitive cell, and didn't keep that symmetry.", "Spins are opposed in all of the Mn3–Mn3 pairs at 3.61 Å and in all of the Mn2–Mn2 pairs at 3.70 Å. The pairs that O bridges at over 140° are Mn–O–Mn at 3.81 Å (169 to 180°) and 3.83 Å (165°), all opposed; and Mn–O–Mn at 3.95 Å (179°) and 4.00 Å (163 to 174°), all parallel.", "This is the lowest state found from 73 collinear starts. The list's distances and energies, per Mn, are from rougher runs with fewer k-points, on the structure relaxed from parallel spins. With the two compared states relaxed and with the full k-points, this state lies 44 meV per Mn below parallel spins. The order that is lowest in the list ends 16.2 meV per Mn above this one. The list leaves out further states, from −2.9 up. In the list, the states at −16.0 and 0 are metals.", "This order ends lower than in the list, after a relaxation that strains the crystal by up to 1.5% and shifts atoms by up to 0.10 Å.", "This order drops a symmetry axis through the Mn ions, whose partly filled d level can then take a filling of its orbitals that parallel spins may have missed. So its difference from parallel spins may not be a coupling of the spins, and the order is in doubt.", "The electrons with a U may settle in several states, and this is the lowest that a search found in this cell. The orbitals with a U have less symmetry than the starting structure, and the atoms were free to follow."]}}